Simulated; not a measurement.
{"formula": "La2Au3Sn6", "space_group": "I4mm", "property": "optical response and colour of a metal", "method": {"name": "r²SCAN", "program": "dft", "known_error": "In our tests on 21 metals, its reflectance near 633 nm missed the measured one by 4 percentage points in the median, but by 19 to 28 in copper, TiN and AuAl₂, and in an earlier test by 38 in VN."}, "notes": ["The spectrum is that of independent particles, without local fields or spin–orbit coupling. The free electrons' damping isn't calculated, but taken as 0.1 eV. The transitions between bands are smeared by 0.1 eV, and their lifetimes, which would smooth peaks and dips, are left out.", "A reflectance is a flat surface's at normal incidence, and the colour is that of its mirror reflection in daylight. They and ε are means over polarisations. The film is free-standing and has that mean ε, and the sunlight is AM1.5G. The sphere is far smaller than the wavelength, and a value for a range is a mean over photon energy.", "r²SCAN puts the filled d bands of Au too high, so any transitions from them begin too low, in a true metal by some tenths of an eV. r²SCAN misplaces the f levels of La, so the transitions from or to them are unreliable.", "The lowest plasmon is taken as the first energy at which ε₁ rises through zero with an ε₂ under 2, or under 5 if that zero is sharp. The strongest peak of energy loss can lie far higher. Over 8 eV ε₁ often grazes zero, so the plasmon can be many eV wide, and another zero could have counted. Its energy hasn't been tested against measurement."], "values": {"unscreened_plasma_energy_of_free_electrons_eV": 3.67, "least_unscreened_plasma_energy_over_polarisations_eV": 2.6, "polarisation_of_plasmon_and_onset": "across c", "lowest_plasmon_eV": 12.48, "interband_onset_eV": null, "reflectance_percent": {"450 nm": 59, "550 nm": 60, "633 nm": 58, "650 nm": 58}, "permittivity_at_633_nm": {"ε1": -2.3, "ε2": 22}, "interband_ε2": {"0.5 eV": 100, "0.75 eV": 54, "1 eV": 42, "1.25 eV": 27, "1.5 eV": 26, "2 eV": 22, "3 eV": 13, "5 eV": 5.8}, "plasmonic_quality_−ε1/ε2_at_633_nm": 0.1, "colour_CIELAB": {"L*": 82, "a*": -1, "b*": 1, "C*": 1}, "sunlight_absorbed_by_an_opaque_piece_percent": 36, "daylight_through_a_10_nm_film_percent": 21, "width_of_hyperbolic_range_eV": 0.0, "absorption_of_a_small_sphere_in_water_um2_per_um3": {"400 to 700 nm": 15, "700 to 1350 nm": 4.7}, "mean_interband_ε2_from_800_to_2500_nm": 45}, "structure": {"cell": {"a": 4.586, "c": 27.178}, "sites": [["La", "2a", 0, 0, 0], ["La", "2a", 0, 0, 0.3076], ["Au", "2a", 0, 0, 0.5513], ["Au", "4b", 0, 0.5, 0.4001], ["Sn", "2a", 0, 0, 0.4547], ["Sn", "2a", 0, 0, 0.8386], ["Sn", "4b", 0, 0.5, 0.1086], ["Sn", "4b", 0, 0.5, 0.2148]], "relaxed_in": "r²SCAN", "starting_structure": "a calculated one, made by putting other elements into a structure from the Materials Project or the Crystallography Open Database and relaxing it with the learned potential PET-OMat"}, "ground_state": {"method": "r²SCAN", "program": "dft", "energy_above_hull_meV_per_atom": 40, "magnetic_order": "none"}, "notes_on_the_results": {"notes": ["The free electrons' plasma energy is 3.67 eV (4.1 across c and 2.6 along c). The plasmon is given for light polarised across c, where the crystal conducts best. With the transitions between bands, the lowest plasmon lies at 12.48 eV, where that polarisation's ε₁ rises through zero and ε₂, with the free electrons' part, is 0.76.", "For light polarised across c, the ε₂ of the transitions between bands is already over 1 at 0.3 eV, the lowest energy that is looked at, so no onset is given. A clear window, in which it stays under 1 just above the plasmon, is looked for only where the plasmon lies under 5 eV.", "At 633 nm, by axis, ε is −5.7 + 22i across c and 4.5 + 23i along c. Depending on the polarisation, it reflects 61% across c and 53% along c, a contrast of 8 points.", "The absorption of a small sphere of it in water has no strong, clear peak between 0.5 and 5 eV, but rises to 90 μm² per μm³ by 5 eV. The sphere's plasmon needs ε₁ near −3.5 and a small ε₂.", "From 0.96 eV to 2.53 eV, ε₁ is negative for one polarisation and positive for another, and that is the widest of several such stretches. But to count as hyperbolic it has to be larger in size than ε₂ in both, and no such range is 0.05 eV wide. Within that stretch it comes nearest at 1.32 eV, where ε is −16 + 28i across c and 8.5 + 25i along c.", "The remaining notes are on the crystal's structure and ground state.", "The crystal lies 40 meV per atom above another structure of this formula, one built by analogy with a form of La₂Zn₃Ge₆, in space group Cmcm."]}, "run_times": {"this_property": ["r²SCAN single point with independent-particle optics (11 atoms, 200 k-points, 186 bands, k·p interpolation between the k-points): 5.0 min on 4 vCPUs (Intel Xeon)."]}}